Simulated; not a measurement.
{"formula": "BN0.969As0.031", "space_group": "F-43m", "property": "random alloy", "of": {"alloy": "BN1-xAsx", "x": 0.031}, "method": {"name": "r²SCAN on a special quasirandom cell of 130 atoms, at 0 K and without the entropy of mixing; the gap is HSE06's without spin–orbit coupling, self-consistent on one k-point, plus what a dense mesh adds in the end members, and with degenerate band edges averaged", "program": "The DFT code, and icet 4.0 for the arrangement", "known_error": "In our tests on 14 alloys of tetrahedral semiconductors, the gap (with spin–orbit coupling, where that was calculated) was on average 0.2 eV narrower than the measured one (mostly at low temperature)."}, "notes": ["In our tests two codes' mixing energies differed by up to 1.3 meV per atom, which here would be 0.09 eV in the interaction parameter.", "The cell holds only 2 As atoms, so it is a rough stand-in for a random alloy.", "The distances are means over each shared site's 4 nearest atoms."], "caution": "Some of these results are doubtful; see the notes after them.", "values": {"band_gap_eV": 4.93, "band_gap_with_spin_orbit_eV": null, "gap_type": null, "bowing_at_this_x_eV": null, "end_members_gaps_in_this_structure_eV": {"BN": 5.79, "BAs": 1.83}, "mixing_energy_meV_per_atom": 109.9, "interaction_parameter_eV_per_shared_site": 7.374, "formation_energy_eV_per_atom": -1.173, "density_g_per_cm3": 3.64, "volume_Å3_per_atom": 6.09, "volume_above_vegards_law_percent": 0.5, "mean_nearest_neighbour_distances_Å": {"B–N": 1.57, "B–As": 1.83}}, "structure": {"cell": {"a": 3.652}, "sites": [["B", "4a", 0, 0, 0], [{"N": 0.969, "As": 0.031}, "4c", 0.25, 0.25, 0.25]], "relaxed_in": "r²SCAN", "starting_structure": "one between the relaxed BN and BAs, both begun in the structure of BN, which is a measured one from the Crystallography Open Database"}, "ground_state": {"method": "r²SCAN", "program": "dft", "energy_above_hull_meV_per_atom": 168}, "notes_on_the_results": {"notes": ["The valence top has only 47% of its weight at Γ. So the gap is neither direct nor indirect, and may be that of an impurity level within BN's gap.", "The gap with spin–orbit coupling has no value, since the valence top's levels lie 0.09 eV apart in this cell, and the coupling moves them differently. Taken as it stands, the coupling's change of −0.04 eV would give 4.89 eV.", "The bowing has no value, since a band edge is unlike the end members'. Taken as they stand, the gaps would give 25.13 eV.", "That figure is of the gap from Γ to X, which is 5.79 eV in BN and 2.07 in BAs.", "Among measured and predicted phases the hull is of BN (P6_3/mmc), B6As (R-3m) and As, and lies 58 meV per atom below the end members in this structure, from which the mixing energy is taken.", "The structure is the supercell's average, in BN's symmetry, and the atoms lie up to 0.26 Å from its sites. A learned potential took the relaxation's first steps, and DFT finished it.", "The formation energy is relative to α-rhombohedral B, N₂ molecules and black As (not its usual form)."]}, "run_times": {"this_property": ["r²SCAN single point, 3 runs (2 atoms): from 4 s (9×9×9 k-mesh, spin-polarised) to 5 s (520 k-points) on 4 vCPUs, summing to 13 s.", "r²SCAN relaxation (2 atoms, 9×9×9 k-mesh, 5 steps): 3 s on 4 vCPUs (AMD EPYC 9R45).", "r²SCAN single point with band energies, 2 runs (2 atoms, 9×9×9 k-mesh): 2 s (bands at 5 k-points) and 3 s (bands at 146 k-points) on 4 vCPUs.", "The learned potential PET-MAD, first guess at the structure, which DFT may not use (2 atoms): 16 s on 4 vCPUs (AMD EPYC).", "r²SCAN single point, 3 runs (2 atoms): from 5 s (7×7×7 k-mesh, spin-polarised) to 10 s (520 k-points) on 4 vCPUs (Intel Xeon), summing to 20 s.", "r²SCAN relaxation (2 atoms, 7×7×7 k-mesh, 4 steps): 6 s on 4 vCPUs (Intel Xeon).", "r²SCAN relaxation (130 atoms, 2×2×2 k-mesh, 4 steps): 21 s on 16 vCPUs (AMD EPYC).", "r²SCAN single point with band energies, 4 runs (2 atoms): from 4 s (7×7×7 k-mesh, bands at 8 k-points) to 5 s (65 k-points, bands at 4 k-points) on 4 vCPUs (Intel Xeon), summing to 18 s.", "r²SCAN single point with band energies (130 atoms, 1 k-point, bands at 16 k-points): 29 s on 16 vCPUs (AMD EPYC).", "The learned potential PET-MAD, relaxations of the shaken end members, with the choice of their supercell (130 atoms): 37 s on 4 vCPUs (Intel Xeon).", "HSE06 single point with band energies, 4 runs (2 atoms, bands at 4 k-points): from 3 s to 8 s (both of those: 65 k-points) on 16 vCPUs, summing to 19 s.", "icet and the learned potential PET-MAD, search for a special quasirandom structure, and its relaxation to start DFT from (130 atoms): 25 s on 4 vCPUs (Intel Xeon).", "r²SCAN+SOC single point with band energies, 2 runs (2 atoms, 65 k-points, bands at 4 k-points): 5 to 8 s each on 4 vCPUs (Intel Xeon).", "r²SCAN+SOC single point with band energies (130 atoms, 1 k-point, bands at 2 k-points): 43 s on 16 vCPUs (Intel Xeon).", "HSE06 single point with unfolded bands (130 atoms, 1 k-point, bands at 3 k-points): 3.2 min on 16 vCPUs (AMD EPYC).", "Together these used 92 vCPU-minutes.", "Its runs, timed or not, include those on its pure end members."]}}